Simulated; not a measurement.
{"formula": "PdSe2", "space_group": "Pbca", "property": "relaxed structure and formation energy", "method": {"name": "r²SCAN+rVV10", "program": "dft", "known_error": "On layered crystals in our tests, it missed measured formation enthalpies by 0.08 eV per atom and volumes by 1.9% on average."}, "notes": ["A learned potential took the relaxation's first steps, and DFT finished it. No distortion of lower symmetry was looked for, except any that an order of spins or orbitals brings, so the crystal may be unstable against one.", "The hull is built from a list of measured and predicted phases of these elements, in the same method. Most of those were relaxed by a learned potential and then loosely by DFT, which in a few left the potential's cell as it was.", "In our tests the cohesive energies of 22 transition metals missed by 0.4 eV per atom on average, and a compound carries its elements' errors in proportion.", "A real form can lie above another if it is made at high pressure or temperature. DFT can also misrank two forms, as r²SCAN puts rutile above anatase, and hcp Co above bcc."], "caution": "Some of these results are doubtful; see the notes after them.", "values": {"formation_energy_eV_per_atom": -0.314, "energy_above_hull_meV_per_atom": 9, "cohesive_energy_eV_per_atom": 3.6, "band_gap_eV": 0.0, "states_at_fermi_level_per_eV_per_atom": 0.04, "unenhanced_sommerfeld_coefficient_mJ_per_K2_per_mol_of_atoms": 0.1, "density_g_per_cm3": 6.69, "volume_Å3_per_atom": 21.87, "magnetic_order": "none", "dimensions_of_bonding": 2, "is_polar": false, "nearest_neighbours_Å": {"Se–Se": 2.39, "Pd–Se": 2.45}, "neighbours": {"Pd": "6 Se (2 at 2.45, 2 at 2.46 and 2 at 3.27 Å) [PdSe₄ square, angles 86 to 94°; 4 more Se at 3.67 to 3.77 Å]", "Se": "1 Se at 2.39 Å and 3 Pd (1 at 2.45, 1 at 2.46 and 1 at 3.27 Å)"}, "lowest_mixture_of_other_formulas": [{"formula": "Pd3Se8", "space_group": "R-3", "share_of_atoms": 0.733, "formation_energy_eV_per_atom": -0.245, "structure_is_from": "Alexandria"}, {"formula": "PdSe", "space_group": "P4_2/m", "share_of_atoms": 0.267, "formation_energy_eV_per_atom": -0.378, "structure_is_from": "the Materials Project"}], "energy_above_that_mixture_meV_per_atom": -34}, "measured": ["Measured at an unlisted temperature: a = 5.720 Å, b = 5.800 Å and c = 7.670 Å (Naturwissenschaften 44, 229, 1957; COD 1539273). The relaxed volume is 3.1% larger. In the measured cell, the relaxed fractional coordinates put every atom within 0.04 Å of its measured place.", "The measured band gap is about 0.5 eV, an indirect gap, at an unstated temperature, by optical absorption, on exfoliated flakes, taken here to be of the form with space group Pbca (Zhang et al., Applied Physics Letters, 2019).", "The measured binding energy of the core level of its Pd atoms is 336.6 eV, for the 3d5/2 line, counted from the valence band's top, by photoemission, on a single crystal (Ryu et al., arXiv:2107.08635, 2021).", "The measured binding energy of the core level of its Se atoms is 54.6 eV, for the 3d5/2 line, counted from the valence band's top, by photoemission, on a single crystal (Ryu et al., arXiv:2107.08635, 2021).", "A measured gap includes the effects of vibrations and of spin–orbit coupling, which usually narrow it, and an optical one is lower again by the exciton's binding. Where the gap is indirect, a value that isn't said to be direct or indirect may be the lowest direct gap.", "Measured: band gap 0.5 eV (layered pentagonal, optical transmission and reflection).", "Measured: band gap 0.4 eV (distorted pyrite-type orthorhombic).", "Measured: density 6.77 g/cm³ (distorted pyrite-type orthorhombic).", "Measured: volume 21.20 Å³/atom (diffraction)."], "structure": {"cell": {"a": 5.772, "b": 5.898, "c": 7.707}, "sites": [["Pd", "4a", 0, 0, 0], ["Se", "8c", 0.1116, 0.1186, 0.4063]], "relaxed_in": "r²SCAN+rVV10", "before_relaxation": {"source": "a measured one from the Crystallography Open Database", "space_group": "Pbca", "cell": {"a": 5.72, "b": 5.8, "c": 7.67}, "sites": [["Pd", "4a", 0, 0, 0], ["Se", "8c", 0.11, 0.12, 0.41]]}}, "notes_on_the_results": {"notes": ["The states at the Fermi level are averaged over about 0.1 eV. Its bands overlap so little that this average may be what gives it most of them, so they and the Sommerfeld coefficient are only rough.", "The strongest bonds, judged by their lengths, form layers, and the shortest contact between those is Pd–Se at 3.27 Å.", "The formation energy is relative to fcc Pd (ferromagnetic in r²SCAN+rVV10, unlike the real metal; the moments lower it by about 10 meV per atom) and trigonal Se.", "The crystal lies 9 meV per atom above another structure of this formula, one built by analogy with a form of PtSe₂, in space group P-3m1. That structure has a formation energy of −0.323 eV per atom and 20.1 Å³ per atom, and is listed with 3 atoms in its primitive cell. On its own mesh of k-points, that structure's gap is zero in r²SCAN+rVV10.", "The relaxed crystal is itself among the listed phases, one from the Materials Project, and the Materials Project or the COD lists a sample in its space group.", "No lower state came from starting with parallel spins.", "Any gap is under 0.05 eV, as the valence and conduction bands touch or nearly do.", "Its bands, in r²SCAN+rVV10, touch or overlap only slightly, and that functional can close a real gap."]}, "run_times": {"relaxation_and_ground_state": ["r²SCAN+rVV10 single point, 3 runs (12 atoms): from 9 s (120 k-points, light settings) to 33 s (36 k-points, spin-polarised) on 4 vCPUs (AMD EPYC), summing to 69 s.", "r²SCAN+rVV10 single point, 2 runs (12 atoms, 120 k-points, spin-polarised, light settings): 9 to 29 s each on 16 vCPUs (AMD EPYC).", "r²SCAN+rVV10 relaxation, 2 runs (12 atoms): 27 s (350 k-points, 2 steps) and 51 s (72 k-points, 11 steps) on 16 vCPUs (AMD EPYC).", "r²SCAN+rVV10 single point with band energies, 3 runs (12 atoms, 200 k-points): from 8 s (bands at 20 k-points) to 44 s (bands at 513 k-points) on 16 vCPUs (AMD EPYC), summing to 69 s.", "Together these used 54 vCPU-minutes."]}}